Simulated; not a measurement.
{"formula": "PbSe2", "space_group": "Pa-3", "property": "point defect", "of": {"defect": "F on Se's site"}, "method": {"name": "DD-RSH-CAM supercell at one k-point, with the atoms held where r²SCAN+rVV10 left them after a search in PBEsol, and corrected for its size", "program": "VASP 6.6.1, with our DFT code for the band gap and the permittivities, and pydefect 0.10.1 for the correction", "known_error": "Seventeen donors' levels were 0.19 eV from measured ones on average, but the six deeper than 0.1 eV were 0.4 off and the worst 1.7."}, "notes": ["Charges from +3 to −1 were calculated, in a supercell of 48 atoms whose images lie 12.4 Å apart. There, at one mean-value k-point, away from Γ, VASP relaxed twelve defect structures with PBEsol, and then, with r²SCAN+rVV10, the best at each charge that the defect held. A relaxation stops, often at its first step in the second functional, once it is predicted to gain under 4 meV more in the first or 8 meV in the second, and that gain is counted. One that runs out of steps may have up to 50 meV left. The size correction (after Kumagai and Oba) uses a static permittivity of 24.", "Only the nearest neighbours are listed, so longer bonds may be left out.", "The remaining notes are on the crystal's structure and ground state.", "The ground state's two gaps alone don't show whether spin–orbit coupling has inverted the bands.", "Without spin–orbit coupling, the gap in r²SCAN+rVV10 of a compound of Pb, Bi or Po can be far wider than the real one, as it is in PbTe and Bi₂Te₃.", "With spin–orbit coupling a gap in r²SCAN+rVV10 is usually too narrow, unless the bands are inverted, so it needn't be nearer the real one than the gap without."], "caution": "Some of these results are doubtful; see the notes after them.", "structure": {"cell": {"a": 7.179}, "sites": [["Pb", "4a", 0, 0, 0], ["Se", "8c", 0.4048, 0.4048, 0.4048]], "relaxed_in": "r²SCAN+rVV10", "starting_structure": "a calculated one from the Open Quantum Materials Database"}, "values": {"host_band_gap_eV": 0.9, "stable_charges": null, "transition_levels": [{"charges": "0/-1", "above_valence_band_eV": null, "below_conduction_band_eV": null}]}, "ground_state": {"method": "r²SCAN+rVV10", "program": "our DFT code", "energy_above_hull_meV_per_atom": 67, "magnetic_order": "none"}, "repeats": [{"of": "the study of a defect in DD-RSH-CAM", "report": ["Where the record gives no value, any figure that this repeat has for it isn't a value either.", "Our DFT code repeated one DD-RSH-CAM run for each charge that counts, on the structure that was picked from VASP's runs, with its own PAW files. Counting from the valence-band top, it has (0/−1) shallow, under 0.01 eV from the valence-band top by a hydrogen-like model (shallow, under 0.01 eV from the valence-band top by a hydrogen-like model). VASP's values are in brackets. Any hydrogen-like estimate comes from our DFT code's own mass. The gap, the step from the supercell's k-point to the true valence-band top and the permittivity weren't repeated. Our DFT code's orbitals weren't examined, so VASP's runs decide which states count. A shallow level is a hydrogen-like estimate, and the search for a deeper state wasn't repeated.", "VASP finds no donor level, and the states that our DFT code repeated give none.", "The repeat doesn't remove any doubt that the notes give."], "run_times": {"this_calculation": ["Our DFT code, DD-RSH-CAM single point, 2 runs (48 atoms, 1 k-point): 5.9 min and 7.0 min (charged cell) on 16 vCPUs (AMD EPYC).", "pydefect, finite-size charge corrections: 3 s on 4 vCPUs (AMD EPYC).", "Our DFT code, r²SCAN+rVV10 single point with band energies (12 atoms, 54 k-points, bands at 26 k-points): 20 s on 4 vCPUs (AMD EPYC).", "Together these used 3.5 vCPU-hours."]}}], "notes_on_the_results": {"notes": ["VASP then ran DD-RSH-CAM on two of the defect's structures and on the perfect cell, with the atoms held. Those are the states that were stable in r²SCAN or might become so, and the hybrid hasn't tested any other charge. The valence-band top is the perfect cell's highest level, moved by r²SCAN's step from its k-point to the true top, and the gap of 0.9 eV is DD-RSH-CAM's by our DFT code. These values leave out spin–orbit coupling, which narrows the ground state's gap by 0.44 eV. DD-RSH-CAM's share of exact exchange falls from 100% at short range to 9% at long range, which is the inverse of the crystal's electronic permittivity, and is half way between at 0.4 Å.", "As the Fermi level rises through the gap, the defect's charge seems to go from 0 to −1. (0/−1) isn't settled, and came out shallow: no deeper state of its hole was found, and a hydrogen-like model with a calculated band mass of 0.27 free-electron masses binds it by under 0.01 eV. No positive state was found to be stable in the gap.", "Counting from the valence-band top, the study from r²SCAN+rVV10's energies, in HSE06's gap of 0.9 eV, has (0/−1) shallow, under 0.01 eV from the valence-band top by a hydrogen-like model. Not all of that study's levels are settled.", "At a charge of −1, it has 3 Pb at 2.48 to 2.52 Å, where Se had 1 Se at 2.37 Å (of which 1 Se is now 3.46 Å away), and lies 1.2 Å off the site.", "In DD-RSH-CAM some of the charge is in a band at a charge of 0, so that state is left out.", "These further numbers aren't settled. A state at a charge of 0 isn't counted, since some of the charge is in a band. If it is counted, then by DD-RSH-CAM's own states, at 0 and −1, (0/−1) lies 0.22 eV inside the valence band. The energy of so spread a hole depends on the cell. At its one k-point, the perfect crystal's highest filled level lies 0.39 eV below the valence-band top, and the hole gains up to 0.15 eV by exchange with itself.", "The study in r²SCAN has this doubt. By a count of its electrons it could be a donor, but no run at a positive charge gave a state that is counted. r²SCAN's valence band lies above HSE06's, and may cover a donor level. So any level near that band may be wrong, and a positive charge may be stable.", "The remaining notes are on the crystal's structure and ground state.", "Another structure of this formula, one from the Materials Project in space group I4/mcm, lies 37 meV per atom below the crystal."]}, "run_times": {"this_property": ["Our DFT code, r²SCAN DFPT permittivity and Born charges with their ground state (12 atoms, 54 k-points, 432-point k-mesh for the density and further k-points of its own for the field's response): 80 s on 16 vCPUs (AMD EPYC).", "Our DFT code, RPA@r²SCAN dielectric matrix at one q-point with its ground state (12 atoms, 4 k-points, 1,543 empty bands, 150 eV screening cutoff): 45 s on 16 vCPUs (AMD EPYC).", "Our DFT code, DD-RSH-CAM single point (12 atoms, 54 k-points): 61 s on 16 vCPUs (AMD EPYC).", "Our DFT code, DD-RSH-CAM's screened stand-in single point with band energies (12 atoms, 54 k-points, bands at 2 k-points): 68 s on 16 vCPUs (AMD EPYC).", "Our DFT code, r²SCAN single point, 2 runs (12 atoms): 8 s (32 k-points) and 10 s (108 k-points) on 4 vCPUs (AMD EPYC).", "Our DFT code, r²SCAN single point with band energies, 3 runs (12 atoms, 54 k-points): from 10 s (bands at 7 k-points) to 17 s (bands at 36 k-points) on 4 vCPUs (AMD EPYC), summing to 40 s.", "Our DFT code, HSE06 single point with band energies (12 atoms, 54 k-points, bands at 2 k-points): 82 s on 16 vCPUs (AMD EPYC).", "Our DFT code, r²SCAN single point with band energies (12 atoms, 54 k-points, bands at 4 k-points): 8 s on 4 vCPUs (AMD EPYC).", "Our DFT code, r²SCAN DFPT Γ-point phonons, permittivity and Born charges with their ground state (12 atoms, 54 k-points, 6×6×6 k-mesh for the density and further k-points of its own for the field's response): 64 s on 16 vCPUs (AMD EPYC).", "pydefect, finite-size charge corrections, 12 runs: 2 to 3 s each on 4 vCPUs, summing to 28 s.", "Its runs, timed or not, include those on the perfect crystal, and the semilocal search for the defect's structures."]}}